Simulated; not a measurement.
{"formula": "Ag2Ni2O5", "space_group": "Fmmm", "property": "electric field gradients and quadrupole couplings", "method": {"name": "r²SCAN+U (U = 2.4 eV on Ni)", "program": "our DFT code", "known_error": "In our tests on 74 crystals, none a known magnet or with a U, 83 quadrupole couplings lay typically 10% from the measured ones, but small ones can be far off, and in four salts with nearly degenerate d orbitals Fe's Mössbauer splittings were mostly 1.6 to 3 times too large."}, "notes": ["The gradients are for atoms at rest. Vzz is the tensor's principal value of largest size. A coupling is the size of eQVzz/h, for the isotope's tabulated quadrupole moment Q (Stone, IAEA, INDC(NDS)-0833, 2021). A site's number counts its element's sites in the structure's order.", "The gradient at Ni is less sure than the known error says. In our repeats of gradients over 0.3 × 10²¹ V/m² that passed our other checks, our DFT code's and VASP's sizes differed by over a quarter at 17 of 48 sites of Ni and 12 of 44 of Ir, against 4% of all others.", "The gradients are those of the magnetic state, whose order, uneven filling of the orbitals or slight distortion can give a site a gradient or an asymmetry that the structure's symmetry forbids. Where it makes a site's atoms differ, the largest is given. An NQR line leaves out the hyperfine field of that order, which would split it.", "The remaining notes are on the crystal's structure and ground state.", "r²SCAN+U can choose the wrong magnetic order, or give one to a crystal that really has none."], "caution": "Some of these results are doubtful; see the notes after them.", "values": {"sites": {"Ag": {"Vzz_1e21_V_per_m2": 7.54, "asymmetry": 0.03}, "Ni": {"Vzz_1e21_V_per_m2": 3.67, "asymmetry": 0.41, "isotope": "61Ni", "quadrupole_coupling_size_MHz": 14.4, "highest_NQR_line_MHz": 7.39}, "O1": {"Vzz_1e21_V_per_m2": 2.66, "asymmetry": 0.08, "Vzz_axis": "along c (towards a neighbouring Ag)", "isotope": "17O", "quadrupole_coupling_size_MHz": 1.65, "highest_NQR_line_MHz": 0.494}, "O2": {"Vzz_1e21_V_per_m2": 5.37, "asymmetry": 0.4, "Vzz_axis": "towards a neighbouring Ag", "isotope": "17O", "quadrupole_coupling_size_MHz": 3.33, "highest_NQR_line_MHz": 0.969}}}, "structure": {"cell": {"a": 5.429, "b": 6.994, "c": 10.455}, "sites": [["Ag", "8i", 0, 0, 0.2268], ["Ni", "8e", 0.25, 0.25, 0], ["O", "4a", 0, 0, 0], ["O", "16m", 0, 0.2077, 0.3755]], "relaxed_in": "r²SCAN+U (U = 2.4 eV on Ni)", "starting_structure": "a calculated one from the Alexandria database"}, "ground_state": {"method": "r²SCAN+U", "program": "our DFT code", "energy_above_hull_meV_per_atom": 229, "magnetic_order": "antiferromagnetic"}, "notes_on_the_results": {"notes": ["By Löwdin's projections, O1's p orbital along the axis of Vzz holds 1.61 electrons, and the two across it 1.70 each on average; O2's p orbital along the axis of Vzz holds 1.56 electrons, and the two across it 1.69 each on average. These counts move charge from anions to cations, so they compare only between sites with like neighbours, and to about 0.03 electron. In our tests an imbalance of under 0.2 electron followed the gradient poorly.", "At Ag and Ni, a coarser mesh of k-points may change the gradient by up to a quarter, or by 0.04 × 10²¹ V/m² where it is small.", "The remaining notes are on the crystal's structure and ground state.", "Against the structure on which the magnetic orders were first compared, the lowest one's relaxation strains the crystal by up to 1.2%.", "The electrons with a U may settle in several states, and this is the lowest that a search found in this cell.", "The crystal comes out as a metal with its U, which suits insulators: a U favours moments, and an order of charges or orbitals that would open a gap can be missed."]}, "run_times": {"this_property": ["Our DFT code, r²SCAN+U single point with electric field gradients, 2 runs (18 atoms, spin-polarised): 42 s (480 k-points) and 80 s (960 k-points) on 16 vCPUs (Intel Xeon).", "Our DFT code, r²SCAN+U single point (18 atoms, 576 k-points, spin-polarised): 40 s on 16 vCPUs (AMD EPYC).", "Together these used 43 vCPU-minutes."]}}